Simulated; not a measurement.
{"formula": "Ca2Rh3Sn5", "space_group": "Cmc2_1", "property": "relaxed structure and formation energy", "method": {"name": "r²SCAN", "program": "dft", "known_error": "On alloys and other crystals with few anions or none in our tests, it missed measured formation enthalpies by 0.05 eV per atom and volumes by 1.5% on average. Its competing phases and elements may have used any of our builds. Put on one zero, their energies agreed within 0.13 meV per atom in nine of ten, but about one magnetic run in fifty ended in another state."}, "notes": ["A learned potential took the relaxation's first steps, and DFT finished it. No distortion of lower symmetry was looked for, except any that an order of spins or orbitals brings, so the crystal may be unstable against one.", "The values with spin–orbit coupling rest on a further run, with no atom moved. All the others leave it out.", "The hull is built from a list of measured and predicted phases of these elements, in the same method. Most of those were relaxed by a learned potential and then loosely by DFT, which in a few left the potential's cell as it was.", "In our tests the cohesive energies of 22 transition metals missed by 0.4 eV per atom on average, and a compound carries its elements' errors in proportion.", "The states at the Fermi level are averaged over about 0.1 eV.", "A label such as Ca1 counts that element's sites, in the structure's order.", "The formation energy is relative to fcc Ca, fcc Rh and grey Sn.", "Our list of phases has no other structure of this formula, so none was compared.", "r²SCAN puts grey tin, the reference for Sn, about 0.1 eV per atom too far below white tin, the metal (against the real difference in Mehl et al., arXiv:2010.07168). So a metal's formation energy can be about 0.1 eV too high for each Sn atom, as our fit to measured intermetallics also finds, with a wide scatter. That changes its energy above the hull only where elemental Sn is a competing phase."], "values": {"formation_energy_eV_per_atom": -0.622, "energy_above_hull_meV_per_atom": 45, "cohesive_energy_eV_per_atom": 4.3, "band_gap_eV": 0.0, "states_at_fermi_level_per_eV_per_atom": 0.54, "unenhanced_sommerfeld_coefficient_mJ_per_K2_per_mol_of_atoms": 1.27, "density_g_per_cm3": 7.68, "volume_Å3_per_atom": 21.25, "magnetic_order": "none", "formation_energy_with_spin_orbit_eV_per_atom": -0.618, "band_gap_with_spin_orbit_eV": 0.0, "states_at_fermi_level_with_spin_orbit_per_eV_per_atom": 0.54, "dimensions_of_bonding": 3, "is_polar": true, "nearest_neighbours_Å": {"Rh–Sn": 2.62, "Ca–Rh": 2.86, "Ca–Sn": 3.16}, "neighbours": {"Ca1": "5 Rh (1 at 2.86, 2 at 3.13 and 2 at 3.35 Å) and 8 Sn at 3.16 to 3.44 Å", "Ca2": "10 Sn at 3.17 to 3.63 Å and 4 Rh (2 at 3.25 and 2 at 3.52 Å) [1 more Sn at 4.07 Å]", "Rh1": "6 Sn at 2.69 to 2.90 Å and 3 Ca (1 at 2.86 and 2 at 3.25 Å)", "Rh2": "7 Sn at 2.72 to 2.79 Å and 2 Ca at 3.52 Å", "Rh3": "5 Sn (2 at 2.62, 1 at 2.76 and 2 at 2.77 Å) and 4 Ca (2 at 3.13 and 2 at 3.35 Å)", "Sn1": "3 Rh (2 at 2.62 and 1 at 2.70 Å), 3 Sn (1 at 3.11 and 2 at 3.34 Å) and 4 Ca (2 at 3.22, 1 at 3.30 and 1 at 3.33 Å)", "Sn2": "4 Rh (1 at 2.69, 2 at 2.75 and 1 at 2.79 Å), 5 Sn (1 at 3.04, 2 at 3.22 and 2 at 3.38 Å) and 3 Ca (2 at 3.19 and 1 at 3.53 Å)", "Sn3": "3 Rh (2 at 2.72 and 1 at 2.74 Å), 4 Sn (1 at 3.04, 1 at 3.11 and 2 at 3.22 Å) and 3 Ca (2 at 3.17 and 1 at 3.46 Å)", "Sn4": "4 Rh (1 at 2.72, 1 at 2.77 and 2 at 2.90 Å), 5 Sn (1 at 3.07, 2 at 3.38 and 2 at 3.56 Å) and 3 Ca (2 at 3.44 and 1 at 3.63 Å) [1 more Ca at 4.07 Å]", "Sn5": "4 Rh (3 at 2.76 and 1 at 2.77 Å), 3 Sn (1 at 3.07 and 2 at 3.34 Å) and 5 Ca (2 at 3.16, 2 at 3.34 and 1 at 3.45 Å)"}, "shortest_distances_of_other_pairs_Å": {"Ca–Ca": 3.79}, "lowest_mixture_of_other_formulas": [{"formula": "CaRhSn2", "space_group": "Cmcm", "share_of_atoms": 0.533, "formation_energy_eV_per_atom": -0.697, "structure_is_from": "the Materials Project"}, {"formula": "CaRh4Sn6", "space_group": "I-42m", "share_of_atoms": 0.367, "formation_energy_eV_per_atom": -0.597, "structure_is_from": "OQMD"}, {"formula": "CaRhSn", "space_group": "Pnma", "share_of_atoms": 0.1, "formation_energy_eV_per_atom": -0.751, "structure_is_from": "OQMD"}], "energy_above_that_mixture_meV_per_atom": 45}, "structure": {"cell": {"a": 4.468, "b": 26.457, "c": 7.191}, "sites": [["Ca", "4a", 0, 0.0225, 0], ["Ca", "4a", 0, 0.3266, 0.0316], ["Rh", "4a", 0, 0.1059, 0.7474], ["Rh", "4a", 0, 0.2764, 0.5399], ["Rh", "4a", 0, 0.4486, 0.785], ["Sn", "4a", 0, 0.0972, 0.3728], ["Sn", "4a", 0, 0.2052, 0.8267], ["Sn", "4a", 0, 0.2099, 0.2485], ["Sn", "4a", 0, 0.3784, 0.4985], ["Sn", "4a", 0, 0.4517, 0.1682]], "relaxed_in": "r²SCAN", "before_relaxation": {"source": "a calculated one from the Alexandria database", "space_group": "Cmc2_1", "cell": {"a": 4.493, "b": 26.769, "c": 7.214}, "sites": [["Ca", "4a", 0, 0.0221, 0], ["Ca", "4a", 0, 0.3265, 0.0251], ["Rh", "4a", 0, 0.106, 0.7454], ["Rh", "4a", 0, 0.2768, 0.53], ["Rh", "4a", 0, 0.4496, 0.7844], ["Sn", "4a", 0, 0.0976, 0.3694], ["Sn", "4a", 0, 0.2055, 0.8154], ["Sn", "4a", 0, 0.2093, 0.2414], ["Sn", "4a", 0, 0.3781, 0.5005], ["Sn", "4a", 0, 0.4514, 0.1691]]}}, "notes_on_the_results": {"notes": ["The relaxed crystal is itself among the listed phases, one from Alexandria.", "No lower state came from starting with parallel or opposed spins."]}, "run_times": {"relaxation_and_ground_state": ["The learned potential PET-MAD, first guess at the structure, which DFT may not use (20 atoms): 14 s on 4 vCPUs (Intel Xeon).", "r²SCAN single point, 2 runs (20 atoms): 28 s (80 k-points, light settings) and 35 s (20 k-points, spin-polarised) on 4 vCPUs (AMD EPYC).", "r²SCAN single point, 11 runs (20 atoms): from 17 s (80 k-points, spin-polarised, light settings) to 35 s (288 k-points) on 16 vCPUs (AMD EPYC), summing to 4.6 min.", "r²SCAN relaxation (20 atoms, 135 k-points, 5 steps): 35 s on 16 vCPUs (AMD EPYC).", "r²SCAN single point with band energies (20 atoms, 120 k-points, bands at 123 k-points): 48 s on 16 vCPUs (AMD EPYC).", "r²SCAN single point with density of states (20 atoms, 80 k-points, 640-point k-mesh for the density of states): 39 s on 16 vCPUs (AMD EPYC).", "r²SCAN+SOC single point with density of states (20 atoms, 80 k-points, 640-point k-mesh for the density of states): 2.7 min on 16 vCPUs (AMD EPYC).", "Together these used 2.6 vCPU-hours."]}}